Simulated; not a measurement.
{"formula": "Zn2AlO2N", "space_group": "Cmc2_1", "property": "point defect", "of": {"defect": "Tm on Zn's site"}, "method": {"name": "HSE06 supercell at one k-point, with the atoms held where r²SCAN left them after a search in PBEsol, and corrected for its size, with the 4f electrons of Tm held in the core, as many as Tm³⁺ has", "program": "VASP 6.6.1, with our DFT code for the band gap and the permittivities, and pydefect 0.10.1 for the correction", "known_error": "This sort of defect wasn't checked systematically, but donors' levels deeper than 0.1 eV were 0.3 eV from measured ones on average, and anion vacancies' 0.5 eV; any level at which the 4f shell of Tm gains or loses an electron is missing, and so is any charge that needs one."}, "notes": ["Charges from +1 to −1 were calculated, in a supercell of 72 atoms whose images lie 9.5 Å apart. There, at one mean-value k-point, away from Γ, VASP relaxed eleven defect structures with PBEsol, and then, with r²SCAN, the best at each charge that the defect held. A relaxation stops, often at its first step in the second functional, once it is predicted to gain under 4 meV more in the first or 8 meV in the second, and that gain is counted. One that runs out of steps may have up to 50 meV left. The size correction (after Kumagai and Oba) uses a static permittivity of 8.0 to 10.1 by axis.", "Only the nearest neighbours are listed, so longer bonds may be left out.", "The remaining notes are on the crystal's structure and ground state.", "The gap of an oxide of Zn, Cd, In or tetravalent Sn in r²SCAN is often half the real one."], "caution": "Some of these results are doubtful; see the notes after them.", "structure": {"cell": {"a": 9.463, "b": 5.531, "c": 5.169}, "sites": [["Zn", "8b", 0.1594, 0.1751, 0], ["Al", "4a", 0, 0.3406, 0.4963], ["O", "8b", 0.1551, 0.1761, 0.6045], ["N", "4a", 0, 0.3548, 0.1405]], "relaxed_in": "r²SCAN", "starting_structure": "a calculated one from the Alexandria database"}, "values": {"host_band_gap_eV": 3.31, "stable_charges": [1, 0], "transition_levels": [{"charges": "+1/0", "above_valence_band_eV": 3.26, "below_conduction_band_eV": 0.05, "kind": "shallow donor"}]}, "ground_state": {"method": "r²SCAN", "program": "our DFT code", "energy_above_hull_meV_per_atom": 10, "magnetic_order": "none"}, "notes_on_the_results": {"notes": ["VASP then ran HSE06 on two of the defect's structures and on the perfect cell, with the atoms held. Those are the states that were stable in r²SCAN or might become so, and the hybrid hasn't tested any other charge. The valence-band top is the perfect cell's highest level, moved by r²SCAN's step from its k-point to the true top, and the gap of 3.3 eV is HSE06's by our DFT code.", "As the Fermi level rises through the gap, the defect's charge goes from +1 to 0. (+1/0) is shallow: no deeper state of its electron was found, and a hydrogen-like model with a calculated band mass of 0.28 free-electron masses binds it by roughly 0.049 eV. No negative state was found to be stable in the gap.", "Counting from the valence-band top, the study from r²SCAN's energies, in the same gap, has (+1/0) shallow, about 0.049 eV from the conduction-band bottom by a hydrogen-like model.", "At a charge of +1, it has 3 O at 2.09 to 2.13 Å and 1 N at 2.11 Å, where Zn had 1 N at 1.95 Å and 3 O at 2.01 to 2.04 Å.", "In HSE06 some of the charge is in a band at a charge of 0, so that state is left out.", "The 4f electrons of Tm are held in the core, so any band edge, level or trapping that they would bring is left out. At a charge of −1 the extra electrons spread widely from each of the search's usual starting structures that settled in PBEsol, whose conduction band lies too low. So four distorted starting structures were relaxed again at a k-point where that band lies 1.16 eV higher. The lowest structure that kept those electrons localised was relaxed in r²SCAN at the usual k-point, but gave no such state there. A DX centre isn't ruled out.", "These further numbers aren't settled. A state at a charge of 0 isn't counted, since some of the charge is in a band. If it is counted, then by HSE06's own states, at +1 and 0, (+1/0) lies 0.42 eV inside the conduction band. The energy of so spread an electron depends on the cell. At its one k-point, the perfect crystal's lowest empty level lies 0.81 eV above the conduction-band bottom, and the electron gains up to 0.16 eV by exchange with itself.", "A shallow level's depth isn't the hybrid's own, since the model takes its mass and permittivity from the study in r²SCAN. HSE06 often makes so wide a gap too narrow, by a few tenths of an eV or, in the widest, by over 2 eV, so levels may lie further from one edge or both than is given, and one just inside the true gap may be missed."]}, "run_times": {"this_property": ["Our DFT code, r²SCAN single point (12 atoms, 72 k-points): 8 s on 4 vCPUs (AMD EPYC).", "Our DFT code, HSE06 single point with band energies (12 atoms, 105 k-points, bands at 4 k-points): 80 s on 16 vCPUs (AMD EPYC).", "Our DFT code, r²SCAN single point with band energies (12 atoms, 126 k-points, bands at 4 k-points): 25 s on 4 vCPUs (Intel Xeon Platinum 8259CL).", "Our DFT code, r²SCAN DFPT Γ-point phonons, permittivity and Born charges with their ground state (12 atoms, 120 k-points, further k-points of its own for the field's response): 38 s on 16 vCPUs (AMD EPYC).", "pydefect, finite-size charge corrections, 12 runs: 2 to 3 s each on 4 vCPUs, summing to 26 s.", "Its runs, timed or not, include those on the perfect crystal, and the semilocal search for the defect's structures."]}}